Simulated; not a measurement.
{"formula": "CdZnTe2", "space_group": "Cm", "property": "point defect", "of": {"defect": "interstitial Cd"}, "method": {"name": "r²SCAN+rVV10 supercell at one k-point, searched from several starting structures in PBEsol, corrected for its size, and set against HSE06's band edges", "program": "VASP 6.6.1, with our DFT code for the band edges and the permittivity, and pydefect 0.10.1 for the correction"}, "notes": ["Charges from +2 to −2 were calculated, in a supercell of 48 atoms whose images lie 10.6 Å apart. There, at one mean-value k-point, away from Γ, VASP relaxed eleven defect structures with PBEsol, and then, with r²SCAN+rVV10, the best at each charge that the defect held. A relaxation stops, often at its first step in the second functional, once it is predicted to gain under 4 meV more in the first or 8 meV in the second, and that gain is counted. One that runs out of steps may have up to 50 meV left. The size correction (after Kumagai and Oba) uses a static permittivity of 10.0 to 10.6 by axis.", "Each charge's spin was chosen at a k-point that splits degenerate levels, and in PBEsol unless another came close there, so a higher one may be the true one. Only its likeliest places were calculated, so a lower one may have been missed. Only the nearest neighbours are listed, so longer bonds may be left out.", "The remaining notes are on the crystal's structure and ground state.", "The gap in r²SCAN+rVV10 is typically 20 to 30% too narrow, by our tests.", "With spin–orbit coupling a gap in r²SCAN+rVV10 is usually too narrow, so it needn't be nearer the real one than the gap without."], "caution": "Some of these results are doubtful; see the notes after them.", "values": {"host_band_gap_eV": 1.84, "stable_charges": [2, 1, 0], "transition_levels": [{"charges": "+2/+1", "above_valence_band_eV": 0.72, "below_conduction_band_eV": 1.12}, {"charges": "+1/0", "above_valence_band_eV": 1.0, "below_conduction_band_eV": 0.84}], "formation_energy_with_fermi_level_at_valence_band_top_eV": {"+2": 0.0, "+1": 0.72, "0": 1.71, "-1": 4.11}, "formation_energy_with_fermi_level_in_mid_gap_eV": 1.64, "growth_for_these_energies": {"favours_the_defect": "most", "chemical_potentials_from_elements_at_0_K_eV": {"Cd": 0.0}, "in_equilibrium_with": ["the phases into which the crystal would decompose, in its place", "elemental Cd"]}, "opposite_growth": {"chemical_potentials_from_elements_at_0_K_eV": {"Cd": -1.03}, "in_equilibrium_with": ["the phases into which the crystal would decompose, in its place", "elemental Te", "solid CdTe from the Materials Project"], "adds_to_formation_energy_eV": 1.03}, "unpaired_electrons": {"+2": 0, "+1": 1, "0": 0}, "capture_of_a_carrier": {"charge_before": 0, "captures": "hole", "zero_phonon_line_eV": 1.0, "relaxation_energy_eV": 0.21, "mean_phonon_energy_meV": 17, "huang_rhys_factor": 12.1, "classical_barrier_to_nonradiative_capture_eV": 0.76, "emission_peak_if_radiative_eV": 0.79, "emission_width_at_300_K_eV": 0.25}}, "structure": {"cell": {"a": 16.469, "b": 4.433, "c": 7.714, "beta": 117.39}, "sites": [["Cd", "2a", 0, 0, 0], ["Cd", "2a", 0.2414, 0, 0.9093], ["Zn", "2a", 0.4921, 0, 0.4873], ["Zn", "2a", 0.7496, 0, 0.4172], ["Te", "2a", 0.0501, 0, 0.6985], ["Te", "2a", 0.3097, 0, 0.3185], ["Te", "2a", 0.5676, 0, 0.248], ["Te", "2a", 0.8088, 0, 0.7966]], "relaxed_in": "r²SCAN+rVV10", "starting_structure": "a calculated one from the Alexandria database"}, "ground_state": {"method": "r²SCAN+rVV10", "program": "our DFT code", "energy_above_hull_meV_per_atom": 19, "magnetic_order": "none"}, "notes_on_the_results": {"notes": ["Aligned by the mean electrostatic potential, HSE06's valence-band top lies 0.23 eV below r²SCAN+rVV10's, and its conduction-band bottom 0.21 eV above r²SCAN+rVV10's, whose gap is 1.40 eV with the supercell's settings. These values leave out spin–orbit coupling, which narrows the ground state's gap by 0.25 eV. Unless it is said below, a deep level stays put while those edges move, so its depth changes by that edge's shift.", "At a charge of +2, it has 2 Zn at 2.93 Å, 6 Te at 2.99 to 3.20 Å and 2 Cd at 3.01 to 3.72 Å. At a charge of +1, with one unpaired electron and 41% of the atoms' spin on one Cd, it has 2 Zn at 2.95 to 3.59 Å, 4 Cd at 2.99 to 3.46 Å and 6 Te at 3.02 to 3.55 Å. At a charge of 0, it has 1 Zn at 2.84 Å, 4 Cd at 2.94 to 3.38 Å and 3 Te at 3.13 Å.", "These energies put the crystal 19 meV per atom above its competing phases of other formulas, which is within the functional's error, so it is taken as level with them, which narrows the chemical potentials' range or fixes them.", "At a charge of 0 the defect can capture a hole from the valence-band top, which frees 1.00 eV. The atoms then move, by 3.3 amu^½ Å in mass-weighted distance, and give 0.21 eV to phonons, so the emission peaks at 0.79 eV. Of that relaxation, 0.06 eV is the correction for the cell's size, mostly for the ions' polarisation beyond it. The motion and its forces are only those within the cell. By the forces that set off that motion, the phonons' mean energy is 17 meV, and so the Huang–Rhys factor is 12. That makes the band 0.14 eV wide at half its height in the cold, and 0.25 eV at 300 K. The two states' parabolas cross 0.76 eV up, which is the classical barrier to capture without light. Any error in HSE06's gap passes into these energies. Stiff modes rule the phonons' mean energy, so the Huang–Rhys factor is a lower bound. In our tests in GaN, this method's emission peaks were 0.15 to 0.9 eV too low.", "With the Fermi level at the valence-band top, the formation energy is 6.62 eV at a charge of −2. By these runs that charge is never stable, and in a larger cell the defect may not keep it.", "The remaining notes are on the crystal's structure and ground state.", "Another structure of this formula, one from the Materials Project in space group I-42d, lies 15 meV per atom below the crystal."], "on_the_method": {"known_error": "This sort of defect wasn't checked systematically, but donors' levels deeper than 0.1 eV were 0.4 eV from measured ones on average, and anion vacancies' 0.6 eV; formation energies were 0.5 eV off for Schottky and Frenkel pairs, nearly all in halides, and a like calculation of neutral oxygen vacancies was 0.8 eV off."}}, "run_times": {"this_property": ["Our DFT code, r²SCAN single point, 2 runs (8 atoms): 11 s (45 k-points) and 26 s (160 k-points) on 4 vCPUs (AMD EPYC).", "Our DFT code, r²SCAN single point with band energies, 2 runs (8 atoms, 45 k-points): 12 s (bands at 5 k-points) and 32 s (bands at 92 k-points) on 4 vCPUs (AMD EPYC).", "Our DFT code, HSE06 single point (8 atoms, 72 k-points): 2.5 min on 16 vCPUs (AMD EPYC).", "Our DFT code, r²SCAN single point with band energies (8 atoms, 80 k-points, bands at 4 k-points): 19 s on 4 vCPUs (AMD EPYC).", "Our DFT code, r²SCAN DFPT Γ-point phonons, permittivity and Born charges with their ground state (8 atoms, 96 k-points, 450-point k-mesh for the density and further k-points of its own for the field's response): 2.1 min on 16 vCPUs (AMD EPYC).", "pydefect, finite-size charge corrections, 15 runs: 2 to 3 s each on 4 vCPUs (AMD EPYC), summing to 39 s.", "Its runs, timed or not, include those on the perfect crystal, and any on an element, but not those behind its hull of competing phases."]}}